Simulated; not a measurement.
{"material": "amorphous Tm₀.₈Nb₀.₂O₁.₇ on InP", "family": "amorphous insulators on silicon, germanium and other cubic channels", "design": {"channel": "InP", "host": "Tm", "guest": "Nb", "share": 0.2, "nitrogen": 0}, "what": "one cell of amorphous Tm₀.₈Nb₀.₂O₁.₇", "formula": "Nb7Tm29O61", "method": "Quenched from the melt with the learned potential PET-MAD, which also gave the vibrations, and relaxed with its cell in r²SCAN (our DFT code). The gap with vibrations is from one snapshot, so its difference from the gap at rest is noisy. A gap is at Γ. It passes over one filled level for every 20 anions, and up to as many empty ones that are spread over fewer than ten atoms. The optical permittivity is from r²SCAN in VASP.", "check_against_measurements": {"summary": "This method failed its check, against internal photoemission from one group on 12 channels and photoemission from seven groups on silicon. Between channels, a change in the insulator's conduction edge over the channel's valence edge was 0.68 eV off (root mean square), where 0.5 was allowed and predicting no change gives 0.70. A change of insulator was 0.69 eV off for electrons, against 0.64, and 0.87 for holes, against 0.92. Without silica, both were about twice as far off as predicting no change. Against internal photoemission, the conduction edges of insulators other than silica lay 0.5 eV too low on silicon, on average, and 0.5 eV too high on germanium. Barriers for holes were 0.7 eV too high on average, and Al₂O₃'s and HfO₂'s on silicon 0.9 to 2.3 eV too high. Nine of the alloy channels weren't compared, SiGe among them. The channel's gap, which the barrier for electrons subtracts, is unchecked, as are the density, the permittivity and the bonds.", "properties": {}}, "known_limit": "Where our DFT code holds a lanthanide's 4f shell in the core, it uses pslibrary's PAW files with an added f projector. That projector was set by agreement with VASP, so a repeat in VASP isn't wholly independent.", "caveats": ["The learned potential treated Tm as Lu. DFT has Tm with its 4f shell in the core, so the edges leave out any 4f levels.", "By our own rule, a cell is partly crystallised if its cations' strongest Bragg peak is over half a perfect crystal's. Glassy ones have 0.15 to 0.4 of it, and some lie between.", "The hybrid's gaps of these glasses can miss those of real films by about 2 eV either way. Silica's is 9.9 eV against a measured 8.9 (Afanas'ev and Stesmans, 2000)."], "quench_ps": 15.0, "partly_crystallised": false, "density_g_cm3": 8.744, "optical_permittivity_zz": 4.251, "gap_ev": {"r2scan": 3.742, "hse06": 4.83, "dielectric_dependent_pbe0": 5.463, "dielectric_dependent_pbe0_with_vibrations": 5.391}, "cations": {"Nb": {"anions_around": 5.714, "median_bond_angstrom": 1.983}, "Tm": {"anions_around": 7.069, "median_bond_angstrom": 2.271}}, "largest_force_left_ev_angstrom": 0.027, "structure_from_learned_potential": {"lattice_angstrom": [[10.831, 0.0, 0.0], [0.0, 10.831, 0.0], [0.0, 0.0, 10.831]], "sites_fractional": [["O", 0.071, 0.9108, 0.5014], ["Tm", 0.9641, 0.4193, 0.6392], ["O", 0.3171, 0.8126, 0.4837], ["O", 0.8327, 0.6923, 0.9166], ["Tm", 0.7761, 0.5982, 0.3913], ["O", 0.4724, 0.5471, 0.0905], ["O", 0.7772, 0.0354, 0.6416], ["Tm", 0.1596, 0.7075, 0.5786], ["O", 0.2339, 0.949, 0.9867], ["O", 0.4874, 0.1816, 0.4414], ["O", 0.0359, 0.3212, 0.4787], ["O", 0.8835, 0.4735, 0.2833], ["O", 0.4276, 0.8036, 0.0783], ["O", 0.8393, 0.0177, 0.1125], ["Nb", 0.4078, 0.2096, 0.6028], ["Tm", 0.7675, 0.1676, 0.4809], ["O", 0.3554, 0.6501, 0.642], ["O", 0.2354, 0.2181, 0.3783], ["Tm", 0.2275, 0.076, 0.8202], ["Tm", 0.3698, 0.8721, 0.6706], ["O", 0.8883, 0.7278, 0.3001], ["O", 0.7622, 0.2303, 0.2556], ["Tm", 0.9874, 0.9053, 0.6922], ["Tm", 0.9221, 0.1724, 0.8115], ["Tm", 0.2006, 0.4316, 0.4383], ["O", 0.3289, 0.2451, 0.7882], ["O", 0.6018, 0.5685, 0.3008], ["O", 0.8143, 0.4596, 0.7961], ["O", 0.6795, 0.7578, 0.1136], ["O", 0.1442, 0.6437, 0.3888], ["O", 0.6452, 0.0304, 0.9547], ["O", 0.0559, 0.0953, 0.6892], ["Tm", 0.68, 0.3913, 0.6503], ["Nb", 0.5359, 0.6919, 0.1664], ["O", 0.8595, 0.2644, 1.0], ["Tm", 0.2618, 0.7599, 0.9682], ["Tm", 0.4461, 0.9915, 0.0247], ["O", 0.6701, 0.3505, 0.4627], ["O", 0.8223, 0.5348, 0.57], ["Tm", 0.4587, 0.6521, 0.4666], ["Tm", 0.2951, 0.4953, 0.1661], ["O", 0.174, 0.6045, 0.8661], ["O", 0.4251, 0.0064, 0.8203], ["O", 0.3359, 0.3601, 0.5776], ["O", 0.0474, 0.7807, 0.0004], ["Tm", 0.7716, 0.8746, 0.9746], ["Tm", 0.0683, 0.3268, 0.0079], ["O", 0.1241, 0.4218, 0.2396], ["O", 0.1047, 0.1812, 0.1648], ["O", 0.2175, 0.6744, 0.1504], ["Tm", 0.7755, 0.6524, 0.7268], ["Tm", 0.5102, 0.993, 0.3628], ["Tm", 0.4271, 0.3161, 0.9711], ["O", 0.0809, 0.1465, 0.9311], ["O", 0.6289, 0.5856, 0.8799], ["Tm", 0.6089, 0.0405, 0.7632], ["O", 0.5773, 0.0717, 0.1823], ["Nb", 0.7185, 0.1537, 0.109], ["Tm", 0.9309, 0.9097, 0.3576], ["O", 0.3914, 0.3098, 0.1974], ["Tm", 0.539, 0.3741, 0.3223], ["O", 0.2494, 0.3998, 0.9968], ["Tm", 0.2348, 0.4295, 0.7667], ["Nb", 0.7033, 0.8805, 0.5606], ["O", 0.8602, 0.8078, 0.5572], ["Tm", 0.0224, 0.6073, 0.2263], ["Nb", 0.4893, 0.6104, 0.7837], ["O", 0.8347, 0.2651, 0.6465], ["Nb", 0.0065, 0.647, 0.9064], ["Tm", 0.0471, 0.9927, 0.0536], ["Tm", 0.2436, 0.8173, 0.2957], ["O", 0.5639, 0.2246, 0.6909], ["O", 0.3365, 0.013, 0.2535], ["O", 0.9824, 0.6915, 0.731], ["O", 0.9685, 0.5146, 0.0248], ["Tm", 0.967, 0.2965, 0.2952], ["O", 0.9378, 0.1145, 0.3971], ["O", 0.5838, 0.5704, 0.638], ["Tm", 0.1095, 0.1117, 0.5036], ["O", 0.5319, 0.9629, 0.5786], ["O", 0.341, 0.1539, 0.0371], ["O", 0.6376, 0.7398, 0.4846], ["O", 0.625, 0.2987, 0.0301], ["Nb", 0.2749, 0.1736, 0.2143], ["O", 0.9128, 0.9704, 0.871], ["O", 0.4657, 0.7838, 0.3068], ["O", 0.3798, 0.496, 0.3628], ["O", 0.0824, 0.913, 0.2353], ["O", 0.0527, 0.3522, 0.8065], ["O", 0.1835, 0.8645, 0.7351], ["O", 0.4222, 0.4625, 0.8292], ["Tm", 0.7671, 0.4531, 0.98], ["O", 0.7129, 0.9793, 0.4066], ["O", 0.6777, 0.836, 0.7435], ["O", 0.4207, 0.759, 0.8403], ["O", 0.2956, 0.0766, 0.6047], ["O", 0.1387, 0.5119, 0.6099]]}, "structure_after_r2scan": {"lattice_angstrom": [[10.834, 0.216, -0.209], [0.216, 11.026, -0.016], [-0.209, -0.016, 10.381]], "sites_fractional": [["O", 0.1285, 0.8974, 0.4614], ["Tm", 0.9596, 0.4217, 0.5843], ["O", 0.3952, 0.831, 0.4457], ["O", 0.8271, 0.6798, 0.9554], ["Tm", 0.753, 0.5978, 0.3849], ["O", 0.4692, 0.5, 0.0867], ["O", 0.7842, 0.047, 0.6521], ["Tm", 0.1385, 0.7032, 0.5929], ["O", 0.231, 0.9607, 0.9947], ["O", 0.5377, 0.1648, 0.4796], ["O", 0.074, 0.2927, 0.4687], ["O", 0.9107, 0.467, 0.3582], ["O", 0.369, 0.7217, 0.1184], ["O", 0.8383, 0.0116, 0.1479], ["Nb", 0.4093, 0.2148, 0.6032], ["Tm", 0.7565, 0.1471, 0.4714], ["O", 0.3424, 0.6733, 0.6325], ["O", 0.2902, 0.1952, 0.3938], ["Tm", 0.236, 0.0826, 0.8253], ["Tm", 0.3712, 0.8786, 0.6595], ["O", 0.8714, 0.7248, 0.2933], ["O", 0.7375, 0.2479, 0.2874], ["Tm", 0.9751, 0.9048, 0.7446], ["Tm", 0.9261, 0.1881, 0.7785], ["Tm", 0.2201, 0.4207, 0.4195], ["O", 0.3198, 0.2491, 0.775], ["O", 0.6836, 0.5327, 0.1798], ["O", 0.7472, 0.4433, 0.8163], ["O", 0.6032, 0.8186, 0.0666], ["O", 0.1563, 0.6533, 0.3728], ["O", 0.6473, 0.0438, 0.9762], ["O", 0.056, 0.0791, 0.6834], ["Tm", 0.6597, 0.3997, 0.635], ["Nb", 0.5467, 0.6654, 0.1226], ["O", 0.8783, 0.2713, 0.0798], ["Tm", 0.23, 0.7795, 0.9449], ["Tm", 0.4545, 0.9687, 0.0316], ["O", 0.6069, 0.4685, 0.4394], ["O", 0.8021, 0.5364, 0.585], ["Tm", 0.4711, 0.6342, 0.4692], ["Tm", 0.2828, 0.5256, 0.1436], ["O", 0.1672, 0.615, 0.8374], ["O", 0.4347, 0.0042, 0.8245], ["O", 0.3635, 0.373, 0.568], ["O", 0.0126, 0.8242, 0.9436], ["Tm", 0.7811, 0.875, 0.9876], ["Tm", 0.07, 0.3315, 0.0203], ["O", 0.1256, 0.4189, 0.2245], ["O", 0.1215, 0.1748, 0.1801], ["O", 0.1273, 0.6578, 0.0807], ["Tm", 0.7559, 0.6378, 0.756], ["Tm", 0.5105, 0.9813, 0.39], ["Tm", 0.4276, 0.3183, 0.9682], ["O", 0.0827, 0.1634, 0.9225], ["O", 0.5943, 0.6194, 0.9213], ["Tm", 0.6185, 0.0524, 0.7731], ["O", 0.5791, 0.0746, 0.2104], ["Nb", 0.7092, 0.1436, 0.1305], ["Tm", 0.9314, 0.9041, 0.3444], ["O", 0.3836, 0.3092, 0.1951], ["Tm", 0.5546, 0.3933, 0.2589], ["O", 0.2426, 0.4013, 0.982], ["Tm", 0.2161, 0.4308, 0.7647], ["Nb", 0.7317, 0.8752, 0.5772], ["O", 0.9046, 0.8392, 0.5557], ["Tm", 0.0102, 0.5961, 0.2404], ["Nb", 0.462, 0.6185, 0.7979], ["O", 0.8223, 0.2821, 0.6033], ["Nb", 0.0027, 0.6453, 0.9271], ["Tm", 0.0365, 0.0182, 0.0535], ["Tm", 0.234, 0.825, 0.3048], ["O", 0.5569, 0.2361, 0.7183], ["O", 0.3535, 0.9963, 0.2396], ["O", 0.959, 0.6759, 0.7439], ["O", 0.9591, 0.5024, 0.0287], ["Tm", 0.9546, 0.2832, 0.2923], ["O", 0.9377, 0.1034, 0.3947], ["O", 0.5698, 0.5863, 0.6656], ["Tm", 0.1243, 0.0964, 0.495], ["O", 0.5565, 0.9444, 0.6051], ["O", 0.3608, 0.1469, 0.0309], ["O", 0.6671, 0.7307, 0.5257], ["O", 0.6236, 0.2914, 0.0533], ["Nb", 0.2957, 0.1641, 0.2112], ["O", 0.8896, 0.0228, 0.8902], ["O", 0.5671, 0.6992, 0.2968], ["O", 0.3757, 0.515, 0.3349], ["O", 0.0726, 0.8971, 0.2095], ["O", 0.0295, 0.3635, 0.7846], ["O", 0.1796, 0.8604, 0.7389], ["O", 0.4093, 0.4661, 0.8237], ["Tm", 0.7642, 0.4394, 0.0158], ["O", 0.7164, 0.9578, 0.4106], ["O", 0.7388, 0.8462, 0.7725], ["O", 0.4057, 0.7758, 0.8538], ["O", 0.3078, 0.071, 0.6068], ["O", 0.1353, 0.5091, 0.5846]]}, "run_times": ["r²SCAN and HSE06 on the channel's crystal in our DFT code (8 atoms): 28 s on 16 vCPUs (AMD EPYC).", "melt, quench and vibrations of the glass with PET-MAD, 6 runs (97 atoms): 1,325 to 2,399 s each on 4 vCPUs (AMD EPYC, Intel Xeon).", "r²SCAN relaxation of the glass in our DFT code, 6 runs (97 atoms): 447 to 767 s each on 16 vCPUs (AMD EPYC, Intel Xeon).", "levels of the glass in our DFT code, once with HSE06 and twice with dielectric-dependent PBE0, 6 runs (97 atoms): 225 to 471 s each on 16 vCPUs (AMD EPYC, Intel Xeon).", "melt and quench of the insulator on the channel with PET-MAD, 10 runs (235 atoms): 542 to 2,800 s each on 16 vCPUs (AMD EPYC, Intel Xeon).", "r²SCAN relaxation of the stack in our DFT code, 10 runs (235 atoms): 263 to 876 s each on 16 vCPUs (AMD EPYC, Intel Xeon)."]}